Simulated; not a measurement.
{"series": "Ions by the loss of F from WHₙF3, in the gas", "what_changes": "the number of H ligands, n", "about": "These values are gathered from the members' own records, and the series may have further members that aren't given here. A pair of members is compared in the methods that have both. The methods disagree on it if two put it in opposite orders, each by more than any stated margin, and it's otherwise too close to tell if one is within that margin. Signs are counted likewise. A percentage is null where the mean size is within the margin. Agreement between methods doesn't show that they're right.", "quantities": [{"quantity": "the threshold at 0 K of dissociative attachment, with the electron on what is lost, in eV", "methods_and_checks": ["A threshold is the least energy that an electron has to bring for the parts at rest, with no barrier or resonance calculated, and a negative one means that the step gives out energy. Single points in PySCF, in a triple-zeta basis with diffuse functions (quadruple zeta for CCSD(T)), on ωB97X-D3(BJ) structures, with a shared spin–orbit shift and, unless the value is vertical, zero-point energy. A member may never have been made. Each ion has the lowest form that any start reached. Other isomers weren't searched for, and may lie lower. Thresholds of attachment aren't checked against measurements."], "members": [{"member": "e⁻ + WF3 → WF2 + F⁻", "note": "The methods disagree on the spin of WF2: the singlet is lower in r²SCAN-D4, by up to 0.13 eV. The relaxed WF2 is taken as the triplet in every method. The methods disagree on the spin of WF2: the quintet is lower in r²SCAN-D4, by up to 0.09 eV. The relaxed WF2 is taken as the triplet in every method. Its own record has more doubts.", "ωB97M-V": 1.77, "PBE0-D3(BJ)": 2.2, "r²SCAN-D4": 2.46, "B2GP-PLYP-D3(BJ)": 1.86, "CCSD(T)": 1.87}, {"member": "e⁻ + WHF3 → WHF2 + F⁻", "note": "The doublet of WHF2 lies too close to its quartet to be sure of its spin.", "ωB97M-V": 2.27, "PBE0-D3(BJ)": 2.23, "r²SCAN-D4": 2.38, "B2GP-PLYP-D3(BJ)": 2.23, "CCSD(T)": 2.18}, {"member": "e⁻ + WH2F3 → WH2F2 + F⁻", "note": "The singlet of WH2F2 lies too close to its triplet to be sure of its spin.", "ωB97M-V": 1.37, "PBE0-D3(BJ)": 1.46, "r²SCAN-D4": 1.64, "B2GP-PLYP-D3(BJ)": 1.41, "CCSD(T)": 1.39}], "agreement": {"margin": 0.05, "all methods": {"on_each_member's_sign": {"agree": 3, "disagree": 0}, "on_each_pair's_order": {"agree": 2, "disagree": 1}}, "PBE0-D3(BJ) against ωB97M-V": {"on_each_member's_sign": {"agree": 3, "disagree": 0}, "on_each_pair's_order": {"agree": 2, "disagree": 0, "too_close_to_tell": 1}, "mean_difference": 0.16, "mean_absolute_difference_as_percent_of_the_mean_size": 10.4, "mean_absolute_difference_in_changes_between_members_as_percent_of_their_mean_size": 52.2}, "r²SCAN-D4 against ωB97M-V": {"on_each_member's_sign": {"agree": 3, "disagree": 0}, "on_each_pair's_order": {"agree": 2, "disagree": 1}, "mean_difference": 0.357, "mean_absolute_difference_as_percent_of_the_mean_size": 19.8, "mean_absolute_difference_in_changes_between_members_as_percent_of_their_mean_size": 64.4}, "B2GP-PLYP-D3(BJ) against ωB97M-V": {"on_each_member's_sign": {"agree": 3, "disagree": 0}, "on_each_pair's_order": {"agree": 3, "disagree": 0}, "mean_difference": 0.03, "mean_absolute_difference_as_percent_of_the_mean_size": 3.1, "mean_absolute_difference_in_changes_between_members_as_percent_of_their_mean_size": 14.4}, "CCSD(T) against ωB97M-V": {"on_each_member's_sign": {"agree": 3, "disagree": 0}, "on_each_pair's_order": {"agree": 3, "disagree": 0}, "mean_difference": 0.01, "mean_absolute_difference_as_percent_of_the_mean_size": 3.9, "mean_absolute_difference_in_changes_between_members_as_percent_of_their_mean_size": 21.1}}}, {"quantity": "the threshold at 0 K of dissociative ionisation, in eV", "methods_and_checks": ["A threshold is the least energy that an electron has to bring for the parts at rest, with no barrier or resonance calculated, and a negative one means that the step gives out energy. Single points in PySCF, in a triple-zeta basis with diffuse functions (quadruple zeta for CCSD(T)), on ωB97X-D3(BJ) structures, with a shared spin–orbit shift and, unless the value is vertical, zero-point energy. A member may never have been made. Each ion has the lowest form that any start reached. Other isomers weren't searched for, and may lie lower. The check that follows covers only the members that are marked as within it. On 16 measured thresholds of dissociative ionisation (of halomethanes, three hydrides and three carbonyls), ωB97M-V is off by a mean of 0.25 eV (2.1%), which passes the limit of 3% that was set beforehand, as do its trends."], "members": [{"member": "e⁻ + WF3 → WF2⁺ + F + 2 e⁻", "note": "The doublet of WF3 lies too close to its quartet to be sure of its spin.", "ωB97M-V": 13.86, "PBE0-D3(BJ)": 13.78, "r²SCAN-D4": 13.87, "B2GP-PLYP-D3(BJ)": 13.79, "CCSD(T)": 13.75}, {"member": "e⁻ + WHF3 → WHF2⁺ + F + 2 e⁻", "ωB97M-V": 13.81, "PBE0-D3(BJ)": 13.68, "r²SCAN-D4": 13.79, "B2GP-PLYP-D3(BJ)": 13.73, "CCSD(T)": 13.71}, {"member": "e⁻ + WH2F3 → WH2F2⁺ + F + 2 e⁻", "ωB97M-V": 13.02, "PBE0-D3(BJ)": 12.99, "r²SCAN-D4": 13.15, "B2GP-PLYP-D3(BJ)": 13.0, "CCSD(T)": 13.0}], "agreement": {"margin": 0.05, "all methods": {"on_each_member's_sign": {"agree": 3, "disagree": 0}, "on_each_pair's_order": {"agree": 2, "disagree": 0, "too_close_to_tell": 1}}, "PBE0-D3(BJ) against ωB97M-V": {"on_each_member's_sign": {"agree": 3, "disagree": 0}, "on_each_pair's_order": {"agree": 2, "disagree": 0, "too_close_to_tell": 1}, "mean_difference": -0.08, "mean_absolute_difference_as_percent_of_the_mean_size": 0.6, "mean_absolute_difference_in_changes_between_members_as_percent_of_their_mean_size": 11.9}, "r²SCAN-D4 against ωB97M-V": {"on_each_member's_sign": {"agree": 3, "disagree": 0}, "on_each_pair's_order": {"agree": 2, "disagree": 0, "too_close_to_tell": 1}, "mean_difference": 0.04, "mean_absolute_difference_as_percent_of_the_mean_size": 0.4, "mean_absolute_difference_in_changes_between_members_as_percent_of_their_mean_size": 17.9}, "B2GP-PLYP-D3(BJ) against ωB97M-V": {"on_each_member's_sign": {"agree": 3, "disagree": 0}, "on_each_pair's_order": {"agree": 2, "disagree": 0, "too_close_to_tell": 1}, "mean_difference": -0.0567, "mean_absolute_difference_as_percent_of_the_mean_size": 0.4, "mean_absolute_difference_in_changes_between_members_as_percent_of_their_mean_size": 7.1}, "CCSD(T) against ωB97M-V": {"on_each_member's_sign": {"agree": 3, "disagree": 0}, "on_each_pair's_order": {"agree": 2, "disagree": 0, "too_close_to_tell": 1}, "mean_difference": -0.0767, "mean_absolute_difference_as_percent_of_the_mean_size": 0.6, "mean_absolute_difference_in_changes_between_members_as_percent_of_their_mean_size": 10.7}}}, {"quantity": "the threshold at 0 K of dissociative attachment, with the electron on what remains, in eV", "methods_and_checks": ["A threshold is the least energy that an electron has to bring for the parts at rest, with no barrier or resonance calculated, and a negative one means that the step gives out energy. Single points in PySCF, in a triple-zeta basis with diffuse functions (quadruple zeta for CCSD(T)), on ωB97X-D3(BJ) structures, with a shared spin–orbit shift and, unless the value is vertical, zero-point energy. A member may never have been made. Each ion has the lowest form that any start reached. Other isomers weren't searched for, and may lie lower. Thresholds of attachment aren't checked against measurements."], "members": [{"member": "e⁻ + WF3 → WF2⁻ + F", "note": "The methods disagree on the spin of WF2⁻: the doublet is lower in r²SCAN-D4, by up to 0.04 eV. The relaxed WF2⁻ is taken as the quartet in every method. The doublet of WF3 lies too close to its quartet to be sure of its spin.", "ωB97M-V": 4.16, "PBE0-D3(BJ)": 4.36, "r²SCAN-D4": 4.67, "B2GP-PLYP-D3(BJ)": 4.26, "CCSD(T)": 4.14}, {"member": "e⁻ + WHF3 → WHF2⁻ + F", "note": "The singlet of WHF2⁻ lies too close to its triplet to be sure of its spin.", "ωB97M-V": 4.41, "PBE0-D3(BJ)": 4.44, "r²SCAN-D4": 4.63, "B2GP-PLYP-D3(BJ)": 4.42, "CCSD(T)": 4.3}, {"member": "e⁻ + WH2F3 → WH2F2⁻ + F", "note": "The doublet of WH2F2⁻ lies too close to its quartet to be sure of its spin.", "ωB97M-V": 3.78, "PBE0-D3(BJ)": 3.76, "r²SCAN-D4": 4.06, "B2GP-PLYP-D3(BJ)": 3.89, "CCSD(T)": 3.75}], "agreement": {"margin": 0.05, "all methods": {"on_each_member's_sign": {"agree": 3, "disagree": 0}, "on_each_pair's_order": {"agree": 2, "disagree": 0, "too_close_to_tell": 1}}, "PBE0-D3(BJ) against ωB97M-V": {"on_each_member's_sign": {"agree": 3, "disagree": 0}, "on_each_pair's_order": {"agree": 3, "disagree": 0}, "mean_difference": 0.07, "mean_absolute_difference_as_percent_of_the_mean_size": 2.0, "mean_absolute_difference_in_changes_between_members_as_percent_of_their_mean_size": 34.9}, "r²SCAN-D4 against ωB97M-V": {"on_each_member's_sign": {"agree": 3, "disagree": 0}, "on_each_pair's_order": {"agree": 2, "disagree": 0, "too_close_to_tell": 1}, "mean_difference": 0.337, "mean_absolute_difference_as_percent_of_the_mean_size": 8.2, "mean_absolute_difference_in_changes_between_members_as_percent_of_their_mean_size": 46.0}, "B2GP-PLYP-D3(BJ) against ωB97M-V": {"on_each_member's_sign": {"agree": 3, "disagree": 0}, "on_each_pair's_order": {"agree": 3, "disagree": 0}, "mean_difference": 0.0733, "mean_absolute_difference_as_percent_of_the_mean_size": 1.8, "mean_absolute_difference_in_changes_between_members_as_percent_of_their_mean_size": 15.9}, "CCSD(T) against ωB97M-V": {"on_each_member's_sign": {"agree": 3, "disagree": 0}, "on_each_pair's_order": {"agree": 3, "disagree": 0}, "mean_difference": -0.0533, "mean_absolute_difference_as_percent_of_the_mean_size": 1.3, "mean_absolute_difference_in_changes_between_members_as_percent_of_their_mean_size": 14.3}}}]}